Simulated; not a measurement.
{"formula": "BaCm2O4", "space_group": "Pnma", "property": "electric field gradients and quadrupole couplings", "method": {"name": "r²SCAN", "program": "dft", "known_error": "In our tests on 74 crystals, none a known magnet or with a U, 83 quadrupole couplings lay typically 10% from the measured ones, but small ones can be far off, and in four salts with nearly degenerate d orbitals Fe's Mössbauer splittings were mostly 1.6 to 3 times too large."}, "notes": ["The gradients are for atoms at rest. Vzz is the tensor's principal value of largest size. A coupling is the size of eQVzz/h, for the isotope's tabulated quadrupole moment Q (Stone, IAEA, INDC(NDS)-0833, 2021). A site's number counts its element's sites in the structure's order.", "Spin–orbit coupling is left out, which can move the gradients at and beside Cm. In our tests it moved some heavy elements' by next to nothing, and Bi's in Bi₂Se₃ by over half.", "The gradients are those of the magnetic state, whose order, uneven filling of the orbitals or slight distortion can give a site a gradient or an asymmetry that the structure's symmetry forbids. Where it makes a site's atoms differ, the largest is given. An NQR line leaves out the hyperfine field of that order, which would split it.", "The remaining notes are on the crystal's structure and ground state.", "Nearly all the compounds of Cm from which the hull is built are copies of like elements' compounds, so a missing competing phase is likelier than usual.", "The gap in r²SCAN is typically 20 to 30% too narrow, by our tests.", "With spin–orbit coupling a gap in r²SCAN is usually too narrow, so it needn't be nearer the real one than the gap without.", "r²SCAN can choose the wrong magnetic order, or give one to a crystal that really has none."], "caution": "Some of these results are doubtful; see the notes after them.", "structure": {"cell": {"a": 10.595, "b": 3.578, "c": 12.412}, "sites": [["Ba", "4c", 0.2491, 0.25, 0.1472], ["Cm", "4c", 0.0803, 0.25, 0.389], ["Cm", "4c", 0.0759, 0.25, 0.8877], ["O", "4c", 0.0702, 0.25, 0.5767], ["O", "4c", 0.2875, 0.25, 0.8304], ["O", "4c", 0.3781, 0.25, 0.5189], ["O", "4c", 0.4847, 0.25, 0.2819]], "relaxed_in": "r²SCAN", "starting_structure": "a guess, made by putting other elements into another crystal's structure, with its cell estimated from like compounds, by learned potentials and a fit to DFT's volumes"}, "values": {"sites": {"Ba": {"Vzz_1e21_V_per_m2": -6.55, "asymmetry": 0.39, "isotope": "137Ba", "quadrupole_coupling_size_MHz": 37.4, "highest_NQR_line_MHz": 19.2}, "Cm1": {"Vzz_1e21_V_per_m2": null}, "Cm2": {"Vzz_1e21_V_per_m2": null}, "O1": {"Vzz_1e21_V_per_m2": -1.13, "asymmetry": 0.72, "Vzz_axis": "along c (towards a neighbouring Cm)", "isotope": "17O", "quadrupole_coupling_size_MHz": 0.701, "highest_NQR_line_MHz": 0.194}, "O2": {"Vzz_1e21_V_per_m2": -1.27, "asymmetry": 0.92, "Vzz_axis": "at 13° to its shortest bond (to Cm)", "isotope": "17O", "quadrupole_coupling_size_MHz": 0.789, "highest_NQR_line_MHz": 0.211}, "O3": {"Vzz_1e21_V_per_m2": -0.38, "asymmetry": 0.14, "Vzz_axis": "at 83° to its shortest bond (to Cm)", "isotope": "17O", "quadrupole_coupling_size_MHz": 0.233, "highest_NQR_line_MHz": 0.07}, "O4": {"Vzz_1e21_V_per_m2": 1.61, "asymmetry": 0.62, "Vzz_axis": "at 88° to its shortest bond (to Cm)", "isotope": "17O", "quadrupole_coupling_size_MHz": 0.994, "highest_NQR_line_MHz": 0.28}}}, "ground_state": {"method": "r²SCAN", "program": "dft", "energy_above_hull_meV_per_atom": 0, "magnetic_order": "antiferromagnetic"}, "notes_on_the_results": {"notes": ["In 10²¹ V/m², Vzz comes out as +32.9 (asymmetry 0.30) at Cm1 and +22.5 (asymmetry 0.71) at Cm2. That isn't given as a value, since the f shell may be partly filled, and this calculation can't be relied on for which of its orbitals are filled.", "By Löwdin's projections, O1's p orbital along the axis of Vzz holds 1.66 electrons, and the two across it 1.64 each on average; O2's p orbital along the axis of Vzz holds 1.65 electrons, and the two across it 1.64 each on average; O4's p orbital along the axis of Vzz holds 1.64 electrons, and the two across it 1.65 each on average. These counts move charge from anions to cations, so they compare only between sites with like neighbours, and to about 0.03 electron. In our tests an imbalance of under 0.2 electron followed the gradient poorly.", "Where the asymmetry is near 1, Vzz's sign and axis say little.", "The remaining notes are on the crystal's structure and ground state.", "The ground state's band edges weren't searched for again with spin–orbit coupling, so its gap with that may be too wide."]}, "run_times": {"this_property": ["r²SCAN single point with electric field gradients (28 atoms, 108 k-points, spin-polarised): 94 s on 16 vCPUs (Intel Xeon).", "r²SCAN single point (28 atoms, 108 k-points, spin-polarised): 3.4 min on 16 vCPUs (Intel Xeon).", "Together these used 79 vCPU-minutes."]}}